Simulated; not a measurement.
{"formula": "NH4CsF2", "space_group": "Pnma", "property": "point defect", "of": {"defect": "S on N's site"}, "method": {"name": "r²SCAN supercell at one k-point, searched from several starting structures in PBEsol, relaxed in VASP, given its energies by single points in our DFT code, corrected for its size, and set against HSE06's band edges", "program": "VASP 6.6.1 for the supercells' structures, with our DFT code for their energies, our DFT code for the band edges and the permittivity, and pydefect 0.10.1 for the correction", "known_error": "Twenty donors' levels were 0.15 eV from measured ones on average, but the seven deeper than 0.1 eV were 0.4 off and the worst 1.4; formation energies were 0.5 eV off for Schottky and Frenkel pairs, nearly all in halides, and a like calculation of neutral oxygen vacancies was 0.8 eV off. All those tests but the oxygen vacancies' had VASP's energies for the supercells, and not our DFT code's. The cells weren't relaxed again in our DFT code, which would usually change the energies only slightly."}, "notes": ["Charges from +1 to −1 were calculated, in a supercell of 128 atoms whose images lie 11.0 Å apart. There, at one mean-value k-point, away from Γ, VASP relaxed 13 defect structures with PBEsol, and then, with r²SCAN, the best at each charge that the defect held. A relaxation stops, often at its first step in the second functional, once it is predicted to gain under 4 meV more in the first or 8 meV in the second, and that gain is counted. One that runs out of steps may have up to 50 meV left. The size correction (after Kumagai and Oba) uses a static permittivity of 6.5 to 9.2 by axis.", "The remaining notes are on the crystal's structure and ground state.", "The gap in r²SCAN is typically 20 to 30% too narrow, by our tests."], "caution": "Some of these results are doubtful; see the notes after them.", "structure": {"cell": {"a": 7.189, "b": 4.139, "c": 13.622}, "sites": [["Cs", "4c", 0.1084, 0.25, 0.1444], ["N", "4c", 0.3574, 0.25, 0.8934], ["H", "4c", 0.2658, 0.25, 0.8331], ["H", "4c", 0.4895, 0.25, 0.8639], ["H", "8d", 0.1698, 0.545, 0.4361], ["F", "4c", 0.1365, 0.25, 0.7398], ["F", "4c", 0.2593, 0.25, 0.4984]], "relaxed_in": "r²SCAN", "starting_structure": "a calculated one from the Materials Project"}, "values": {"host_band_gap_eV": 7.72, "stable_charges": [1, -1], "transition_levels": [{"charges": "+1/-1", "above_valence_band_eV": 4.98, "below_conduction_band_eV": 2.74}], "formation_energy_with_fermi_level_at_valence_band_top_eV": {"+1": -3.01, "-1": 6.95}, "formation_energy_with_fermi_level_in_mid_gap_eV": 0.85, "growth_for_these_energies": {"chemical_potentials_from_elements_at_0_K_eV": {"S": -0.47, "N": -1.03}, "in_equilibrium_with": ["N₂ gas at 1000 K and 1 bar", "solid NH₄F from the Materials Project", "solid CsHF₂ from the Materials Project", "solid CsSH from the Materials Project"]}}, "ground_state": {"method": "r²SCAN", "program": "our DFT code", "energy_above_hull_meV_per_atom": 0, "magnetic_order": "none"}, "notes_on_the_results": {"notes": ["Aligned by the mean electrostatic potential, HSE06's valence-band top lies 0.97 eV below r²SCAN's, and its conduction-band bottom 0.28 eV above r²SCAN's, whose gap is 6.46 eV with the supercell's settings. Unless it is said below, a deep level stays put while those edges move, so its depth changes by that edge's shift.", "The formation energies and levels are from single points in our DFT code with r²SCAN, at the same k-point, on the structures that VASP relaxed: the perfect cell's and the defect's at charges of +1, 0 and −1. The elements' energies are our DFT code's too, as the chemical potentials are. The structures, the spins and the orbitals that decide which states count are VASP's. So are r²SCAN's own gap and band edges above.", "The level (+1/−1) takes more than one electron at once (negative U), and there the charge 0 lies 1.65 eV higher.", "At a charge of +1, it has 4 H at 1.65 to 1.75 Å, where N had 4 H at 1.04 Å, and 3 H atoms have moved 0.7 to 0.8 Å away from the defect's site. At a charge of −1, it has 2 H at 1.36 Å, where N had 4 H at 1.04 Å (of which 2 H are now 2.82 to 3.10 Å away), and lies 1.2 Å off the site, and one H atom has moved 1.4 Å off its site.", "By these energies the crystal can't form from F₂, H₂ and N₂ at 1000 K and 1 bar (−1.09 eV for F, −0.71 eV for H and −1.03 eV for N), so the growth that needs the least of those gases is taken, whether or not it is the best.", "With the Fermi level at the valence-band top, the formation energy is 3.62 eV at a charge of 0. By these runs that charge is never stable.", "With the Fermi level less than 3.01 eV above the valence-band top, or less than 0.77 eV below the conduction-band bottom, its energy is below zero, so it would form until it had pushed the Fermi level back. The supercell's shape and volume were held, and the strain around this S reaches its images, so the formation energies may be too high or too low.", "Only the nearest neighbours are listed, so longer bonds may be left out. HSE06 often makes so wide a gap too narrow, by a few tenths of an eV or, in the widest, by over 2 eV, so levels may lie further from one edge or both than is given, and one just inside the true gap may be missed. The edges' error also passes into the formation energies of charged states, and of those with a shallow or localised carrier."]}, "run_times": {"this_property": ["Our DFT code, r²SCAN single point (32 atoms, 24 k-points): 13 s on 4 vCPUs (AMD EPYC).", "Our DFT code, r²SCAN single point (32 atoms, 96 k-points): 8 s on 16 vCPUs (AMD EPYC).", "Our DFT code, HSE06 single point with band energies (32 atoms, 18 k-points, bands at 1 k-point): 39 s on 16 vCPUs (AMD EPYC).", "Our DFT code, r²SCAN single point with band energies (32 atoms, 48 k-points, bands at 4 k-points): 22 s on 4 vCPUs (AMD EPYC).", "Our DFT code, r²SCAN DFPT Γ-point phonons, permittivity and Born charges with their ground state (32 atoms, 24 k-points, further k-points of its own for the field's response): 57 s on 16 vCPUs (AMD EPYC).", "pydefect, finite-size charge corrections, 13 runs: 2 to 4 s each on 4 vCPUs, summing to 32 s.", "Our DFT code, r²SCAN single point, 4 runs (128 atoms, 1 k-point): from 37 s to 93 s (spin-polarised) on 4 vCPUs (Intel Xeon), summing to 4.1 min.", "Its runs, timed or not, include those on the perfect crystal, and any on an element, but not those behind its hull of competing phases."]}}